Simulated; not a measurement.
{"formula": "SeS2", "space_group": "P1", "property": "shifts of the vibrations at Γ with pressure", "method": {"name": "harmonic modes at Γ, from force constants by displacements in r²SCAN+rVV10, in cells with 2% less and more volume, with the shape and atoms relaxed", "program": "The DFT code, with our own scripts for the modes and their slopes", "known_error": "In our tests on 14 insulators without moments, half of 62 measured slopes, all under 10 cm⁻¹ per GPa, were met within 0.4, and nine in ten within 1.1."}, "notes": ["A Grüneisen parameter is −d ln ν/d ln V, and a slope is that times the frequency over the bulk modulus, both at zero pressure and 0 K.", "Under 50 cm⁻¹ neither a Grüneisen parameter nor a slope counts as a value, since a small error in the forces can change them much.", "In our tests, two codes' Grüneisen parameters differed by up to 0.15 for lines above 170 cm⁻¹, and mostly by up to 0.4 for those from 90 to 150, and none under 90 was compared. For a line near 90 cm⁻¹ that pressure softens fast, they were −5.9 and −4.4.", "Polar modes are taken at their transverse frequencies.", "The cell's angles change too, so the axes' changes needn't add up to the volume's.", "Wavevectors q are in the reciprocal axes of the conventional cell.", "The remaining notes are on the crystal's structure and ground state.", "The gap in r²SCAN+rVV10 is typically 20 to 30% too narrow, by our tests."], "caution": "Some of these results are doubtful; see the notes after them.", "structure": {"cell": {"a": 4.532, "b": 6.285, "c": 6.257, "alpha": 78.89, "beta": 88.56, "gamma": 69.65}, "sites": [["Se", "1a", 0, 0, 0], ["Se", "1a", 0.0176, 0.0066, 0.3744], ["S", "1a", 0.1636, 0.3077, 0.3815], ["S", "1a", 0.5703, 0.2996, 0.8747], ["S", "1a", 0.7155, 0.5695, 0.7451], ["S", "1a", 0.752, 0.5701, 0.4123]], "relaxed_in": "r²SCAN+rVV10", "starting_structure": "a calculated one from the Alexandria database"}, "values": {"highest_mode_slope_cm-1_per_GPa": -0.7, "highest_mode_gruneisen_parameter": -0.01, "least_gruneisen_parameter_of_modes_from_50_cm-1": -0.03, "modes": [{"frequency_cm-1": 33, "symmetry": "A", "allowed_in": "Raman and infrared", "gruneisen_parameter": null, "slope_cm-1_per_GPa": null, "kinetic_energy_and_motion": "S 63%, Se 37%"}, {"frequency_cm-1": 64, "symmetry": "A", "allowed_in": "Raman and infrared", "gruneisen_parameter": 1.1, "slope_cm-1_per_GPa": 7.2, "kinetic_energy_and_motion": "Se 74%, S 26%"}, {"frequency_cm-1": 80, "symmetry": "A", "allowed_in": "Raman and infrared", "gruneisen_parameter": 1.5, "slope_cm-1_per_GPa": 12.2, "kinetic_energy_and_motion": "S 57%, Se 43%"}, {"frequency_cm-1": 98, "symmetry": "A", "allowed_in": "Raman and infrared", "gruneisen_parameter": 1.9, "slope_cm-1_per_GPa": 18.2, "kinetic_energy_and_motion": "S 88%"}, {"frequency_cm-1": 112, "symmetry": "A", "allowed_in": "Raman and infrared", "gruneisen_parameter": 0.2, "slope_cm-1_per_GPa": 2.2, "kinetic_energy_and_motion": "S 62%, Se 38%"}, {"frequency_cm-1": 171, "symmetry": "A", "allowed_in": "Raman and infrared", "gruneisen_parameter": 0.17, "slope_cm-1_per_GPa": 2.9, "kinetic_energy_and_motion": "S 58%, Se 42%"}, {"frequency_cm-1": 181, "symmetry": "A", "allowed_in": "Raman and infrared", "gruneisen_parameter": 0.5, "slope_cm-1_per_GPa": 9.1, "kinetic_energy_and_motion": "S 65%, Se 35%"}, {"frequency_cm-1": 207, "symmetry": "A", "allowed_in": "Raman and infrared", "gruneisen_parameter": 0.42, "slope_cm-1_per_GPa": 8.7, "kinetic_energy_and_motion": "S 80%, Se 20%"}, {"frequency_cm-1": 250, "symmetry": "A", "allowed_in": "Raman and infrared", "gruneisen_parameter": -0.02, "slope_cm-1_per_GPa": -0.5, "kinetic_energy_and_motion": "Se 67%, S 33%"}, {"frequency_cm-1": 261, "symmetry": "A", "allowed_in": "Raman and infrared", "gruneisen_parameter": 0.25, "slope_cm-1_per_GPa": 6.6, "kinetic_energy_and_motion": "S 83%, Se 17%"}, {"frequency_cm-1": 347, "symmetry": "A", "allowed_in": "Raman and infrared", "gruneisen_parameter": 0.08, "slope_cm-1_per_GPa": 2.8, "kinetic_energy_and_motion": "S 78%, Se 22%"}, {"frequency_cm-1": 349, "symmetry": "A", "allowed_in": "Raman and infrared", "gruneisen_parameter": 0.07, "slope_cm-1_per_GPa": 2.6, "kinetic_energy_and_motion": "S 77%, Se 23%"}, {"frequency_cm-1": 399, "symmetry": "A", "allowed_in": "Raman and infrared", "gruneisen_parameter": -0.03, "slope_cm-1_per_GPa": -1.1, "kinetic_energy_and_motion": "S 96%; stretches S–S"}, {"frequency_cm-1": 454, "symmetry": "A", "allowed_in": "Raman and infrared", "gruneisen_parameter": 0.0, "slope_cm-1_per_GPa": 0.1, "kinetic_energy_and_motion": "S 99%; stretches S–S"}, {"frequency_cm-1": 461, "symmetry": "A", "allowed_in": "Raman and infrared", "gruneisen_parameter": -0.01, "slope_cm-1_per_GPa": -0.7, "kinetic_energy_and_motion": "S 99%; stretches S–S"}], "bulk_modulus_GPa": 10, "percent_change_of_axes_for_1_percent_of_volume": {"a": 0.62, "b": 0.19, "c": 0.27}}, "ground_state": {"method": "r²SCAN+rVV10", "program": "dft", "energy_above_hull_meV_per_atom": 45, "magnetic_order": "none"}, "notes_on_the_results": {"notes": ["Its harmonic spectrum, by frozen waves, has a mode of 32i cm⁻¹ at q = (1/2, 0, 0), so the crystal may distort at 0 K, and all of this is for the undistorted structure."]}, "run_times": {"this_property": ["r²SCAN+rVV10 relaxation in a fixed cell, 11 runs (6 atoms, 240 k-points): from 7 s (1 step) to 30 s (6 steps) on 16 vCPUs (AMD EPYC), summing to 3.8 min.", "r²SCAN+rVV10 finite-difference Γ-point phonons with their ground state, 3 runs (6 atoms, 96 k-points): 73 to 88 s each on 16 vCPUs (AMD EPYC), summing to 3.9 min.", "Together these used 2.1 vCPU-hours."]}}